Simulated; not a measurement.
{"formula": "CaYCuS3", "space_group": "Pnma", "property": "electric field gradients and quadrupole couplings", "method": {"name": "r²SCAN", "program": "dft", "known_error": "In our tests on 74 crystals, 83 quadrupole couplings of various elements lay typically 10% from the measured ones, and within 25% four times in five, though small ones can be far off."}, "notes": ["The gradients are for atoms at rest. Vzz is the tensor's principal value of largest size. A coupling is the size of eQVzz/h, for the isotope's tabulated quadrupole moment Q (Stone, IAEA, INDC(NDS)-0833, 2021). A site's number counts its element's sites in the structure's order.", "The remaining notes are on the crystal's structure and ground state.", "r²SCAN puts Cu's and Ag's filled d levels too high, so such a compound's gap is typically 0.6 to 1.1 eV too narrow, and can close."], "caution": "Some of these results are doubtful; see the notes after them.", "values": {"sites": {"Ca": {"Vzz_1e21_V_per_m2": 1.03, "asymmetry": 0.82, "isotope": "43Ca", "quadrupole_coupling_size_MHz": 1.01, "highest_NQR_line_MHz": 0.202}, "Y": {"Vzz_1e21_V_per_m2": 3.65, "asymmetry": 0.47}, "Cu": {"Vzz_1e21_V_per_m2": 1.56, "asymmetry": 0.18, "Vzz_axis": "at 83° to its shortest bond (to S)", "isotope": "63Cu", "quadrupole_coupling_size_MHz": 8.29, "highest_NQR_line_MHz": 4.17}, "S1": {"Vzz_1e21_V_per_m2": 2.4, "asymmetry": 0.26, "isotope": "33S", "quadrupole_coupling_size_MHz": 4.02, "highest_NQR_line_MHz": 2.03}, "S2": {"Vzz_1e21_V_per_m2": 4.81, "asymmetry": 0.4, "isotope": "33S", "quadrupole_coupling_size_MHz": 8.07, "highest_NQR_line_MHz": 4.14}, "S3": {"Vzz_1e21_V_per_m2": 2.39, "asymmetry": 0.07, "isotope": "33S", "quadrupole_coupling_size_MHz": 4.01, "highest_NQR_line_MHz": 2.0}}}, "structure": {"cell": {"a": 10.774, "b": 3.929, "c": 11.235}, "sites": [["Ca", "4c", 0.1824, 0.25, 0.0035], ["Y", "4c", 0.0115, 0.25, 0.687], ["Cu", "4c", 0.2566, 0.25, 0.2846], ["S", "4c", 0.1097, 0.25, 0.4366], ["S", "4c", 0.2766, 0.25, 0.684], ["S", "4c", 0.4522, 0.25, 0.3621]], "relaxed_in": "r²SCAN", "starting_structure": "a calculated one from the Open Quantum Materials Database"}, "ground_state": {"method": "r²SCAN", "program": "dft", "energy_above_hull_meV_per_atom": 31, "magnetic_order": "none"}, "notes_on_the_results": {"notes": ["By Löwdin's projections, Cu's d orbitals hold 9.77 electrons, and dxy + dx²−y² − (dxz + dyz)/2 − dz² is 0.00, with z along the axis of Vzz. These counts move charge from anions to cations, so they compare only between sites with like neighbours, and to about 0.03 electron. A positive imbalance makes Vzz more positive, but uneven p orbitals, which aren't counted, often outweigh it.", "Where the asymmetry is near 1, Vzz's sign and axis say little.", "The remaining notes are on the crystal's structure and ground state.", "Started from a learned potential's guess instead, DFT relaxes the crystal into another form, with space group Pnma and 20.64 Å³ per atom, which is 31 meV per atom lower.", "The crystal lies 31 meV per atom above another structure of this formula, one from OQMD in space group Pnma too but with its atoms arranged differently."]}, "run_times": {"this_property": ["r²SCAN single point with electric field gradients (24 atoms, 90 k-points): 8 s on 16 vCPUs (AMD EPYC).", "r²SCAN single point (24 atoms, 90 k-points): 16 s on 16 vCPUs (Intel Xeon).", "Together these used 6.4 vCPU-minutes."]}}